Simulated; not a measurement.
{"material": "amorphous B₆₄Al₂₂Si₁₄ oxide", "family": "silicate glasses and oxynitrides", "design": {"base": "B", "second": "Si", "second_percent": 14, "third": "Al", "third_percent": 22, "fourth": null, "fourth_percent": 0, "nitrogen": 0}, "nominal_atomic_percent": {"Al": 8.56, "B": 24.9, "O": 61.09, "Si": 5.45}, "method": "One cell of this glass, which learned potentials quenched from the melt and DFT then relaxed. One cell's values scatter about the glass's. Springs kept the hot anions from pairing. So fast a quench leaves more disorder than a real glass has, and the composition may really crystallise or unmix. VASP then calculated the cells in r²SCAN+rVV10 at one k-point, without spin. A cell counts as relaxed if no force is over 0.15 eV/Å. A learned potential proposes how the ions follow a strain or a field, and directions in which it slides are pinned. That can leave one cell's modulus a fifth too high. The moduli are Voigt's averages, an upper bound. Neighbours are counted within 1.32 times the cation's usual distance to its three nearest anions, and their means are over the cations. The mean bond length averages each kind of bond's median. The formation energy is from the elements' crystals and molecules, whose runs had their own cutoff and k-meshes, with no correction. The electrons' responses are plain r²SCAN's. The spectrum is of independent electrons on a finer mesh, with the empty bands raised by HSE06's shift. Tauc's line is fitted where α is 30,000 to 200,000 per cm, and no gap is given where it ends well below the cells' lowest transitions. The index is at 633 nm, from ε∞ in a finite field, with that spectrum's dispersion.", "check_against_measurements": {"summary": "Against measurements on dense films and bulk glasses of oxides and oxynitrides, this method's mean error, and its root-mean-square error in a change, were: density 1% low and 5% (45 cases); Young's modulus 18% low and 21% (29 cases); index 1% high and 3% (34 cases); dielectric constant κ 3% low and 37% (76 cases); Tauc gap 13% low and 23% (31 cases, and 1 with no value). Over amorphous materials of all sorts, they were 1% high and 2% for 50 bond lengths, and 1% high and 13% for 53 coordination numbers. No formation energy or thermal conductivity was compared.", "properties": {"density": {"bar": "met", "least_change_taken_as_resolved": "12%"}, "Young's modulus": {"bar": "missed, with an error in a change of 21% (23% among films), against a bar of 11% and 64% for predicting no change", "least_change_taken_as_resolved": "26%"}, "refractive index": {"bar": "missed, with an error in a change of 4.1% among films, against a bar of 3.5% and 19% for predicting no change", "least_change_taken_as_resolved": "7%"}, "dielectric constant κ": {"bar": "missed, with an error in a change of 37% (45% among films), against a bar of 15% and 90% for predicting no change", "least_change_taken_as_resolved": "57%"}, "Tauc gap": {"bar": "missed, with an error in a change of 23%, against a bar of 9% and 39% for predicting no change", "least_change_taken_as_resolved": "26%"}, "mean bond length": {"bar": "missed, with an error in a change of 2.7% among films, against a bar of 2% and 22% for predicting no change", "least_change_taken_as_resolved": "4%"}, "mean coordination number": {"bar": "missed, with an error in a change of 13% (15% among films), against a bar of 10% and 69% for predicting no change", "least_change_taken_as_resolved": "17%"}}}, "atoms_in_the_cell": {"Al": 9, "B": 25, "O": 61, "Si": 5}, "density_g_per_cm3": 2.038, "youngs_modulus_gpa": 37.982, "mean_coordination": 3.462, "mean_bond_length_angstrom": 1.513, "formation_energy_ev_per_atom": -2.716, "bulk_modulus_gpa": 25.657, "shear_modulus_gpa": 15.153, "failures": [], "structure_from_the_learned_potential": {"cubic_cell_side_angstrom": 11.006, "positions_angstrom": {"Al": [[0.727, 7.341, 5.547], [6.228, 6.973, 10.007], [10.882, 2.136, 9.324], [10.921, 5.453, 7.331], [5.68, 2.091, 8.117], [9.248, 8.381, 3.326], [7.335, 4.297, 5.437], [1.526, 10.305, 7.231], [6.128, 0.293, 10.844]], "B": [[9.563, 2.909, 6.837], [6.56, 4.883, 7.908], [5.19, 2.404, 4.499], [7.682, 10.399, 4.842], [2.238, 1.081, 1.527], [5.479, 5.92, 1.687], [0.595, 0.006, 10.941], [2.559, 6.72, 7.849], [3.287, 7.04, 10.294], [3.643, 3.735, 6.044], [7.444, 1.714, 5.669], [0.603, 0.206, 3.146], [4.1, 6.281, 5.923], [4.764, 1.38, 2.055], [8.562, 5.452, 3.333], [0.473, 9.561, 4.88], [8.026, 9.389, 10.01], [1.246, 5.524, 3.677], [10.215, 4.94, 5.088], [6.1, 2.964, 10.586], [5.548, 6.269, 4.082], [10.247, 10.263, 9.007], [4.084, 4.168, 0.433], [6.211, 10.707, 6.738], [10.622, 9.637, 1.461]], "O": [[6.312, 5.206, 4.338], [6.727, 9.954, 5.765], [4.019, 1.338, 8.232], [4.87, 6.977, 5.059], [1.35, 6.537, 7.142], [5.432, 6.707, 2.765], [1.677, 0.952, 2.769], [3.543, 1.383, 1.393], [0.208, 4.723, 4.13], [2.687, 6.845, 0.523], [2.758, 4.273, 0.229], [8.882, 4.717, 4.526], [10.703, 8.534, 4.43], [0.58, 10.831, 4.469], [8.134, 4.651, 2.311], [10.327, 3.211, 10.538], [4.664, 4.854, 1.488], [6.522, 2.637, 4.914], [1.301, 9.086, 5.908], [9.879, 2.195, 7.895], [8.348, 2.756, 6.165], [6.566, 1.087, 6.848], [7.118, 3.517, 0.245], [3.811, 4.983, 5.575], [2.784, 9.911, 8.368], [9.242, 9.46, 9.327], [8.729, 6.752, 3.303], [8.038, 0.719, 4.921], [4.222, 2.663, 5.421], [7.403, 5.224, 6.911], [9.858, 8.601, 1.716], [6.335, 1.835, 9.769], [10.374, 3.976, 6.358], [1.686, 6.616, 4.33], [7.609, 10.495, 10.659], [1.859, 5.168, 2.509], [4.706, 10.593, 10.145], [5.337, 10.208, 7.628], [2.813, 3.47, 7.089], [6.4, 5.564, 9.056], [1.549, 2.264, 8.951], [8.89, 5.445, 10.88], [7.33, 8.249, 9.912], [2.469, 6.801, 9.188], [1.483, 0.91, 0.382], [6.533, 6.109, 0.719], [5.806, 3.712, 7.698], [1.938, 0.897, 6.704], [10.333, 6.221, 5.835], [4.837, 1.843, 3.345], [0.45, 9.728, 0.361], [5.851, 0.981, 1.399], [3.699, 6.838, 7.116], [10.537, 5.263, 8.92], [10.644, 10.753, 2.316], [10.721, 0.384, 9.903], [4.8, 3.362, 10.607], [0.402, 5.494, 0.388], [4.57, 7.379, 10.21], [8.187, 9.549, 3.971], [10.952, 10.138, 7.9]], "Si": [[4.156, 10.639, 8.669], [7.719, 4.911, 0.786], [10.319, 4.81, 10.431], [1.897, 5.488, 0.943], [2.488, 1.998, 7.713]]}}, "structure_relaxed_by_dft": {"cubic_cell_side_angstrom": 10.991, "positions_angstrom": {"Al": [[0.681, 7.351, 5.518], [6.215, 6.965, 9.979], [10.902, 2.169, 9.352], [10.861, 5.454, 7.294], [5.7, 2.062, 8.072], [9.206, 8.331, 3.297], [7.39, 4.225, 5.451], [1.53, 10.295, 7.233], [6.088, 0.309, 10.89]], "B": [[9.602, 2.877, 6.821], [6.654, 4.85, 7.902], [5.212, 2.454, 4.519], [7.641, 10.303, 4.812], [2.202, 1.144, 1.562], [5.469, 5.842, 1.682], [0.575, 0.032, 10.949], [2.496, 6.752, 7.824], [3.284, 7.071, 10.236], [3.624, 3.746, 6.067], [7.477, 1.644, 5.649], [0.559, 0.224, 3.152], [4.042, 6.289, 5.904], [4.72, 1.517, 2.065], [8.531, 5.399, 3.306], [0.392, 9.582, 4.895], [7.973, 9.389, 10.042], [1.267, 5.53, 3.643], [10.22, 4.9, 5.039], [6.096, 2.941, 10.524], [5.555, 6.207, 4.114], [10.2, 10.327, 9.015], [4.072, 4.138, 0.388], [6.247, 10.64, 6.766], [10.622, 9.598, 1.444]], "O": [[6.307, 5.148, 4.432], [6.725, 9.867, 5.786], [4.043, 1.311, 8.198], [4.856, 6.953, 5.049], [1.286, 6.564, 7.121], [5.466, 6.598, 2.781], [1.65, 0.967, 2.807], [3.493, 1.507, 1.415], [0.238, 4.705, 4.083], [2.743, 6.859, 0.508], [2.753, 4.298, 0.166], [8.889, 4.642, 4.474], [10.618, 8.54, 4.446], [0.48, 10.855, 4.486], [8.044, 4.627, 2.282], [10.367, 3.241, 10.579], [4.656, 4.78, 1.475], [6.568, 2.588, 4.896], [1.242, 9.098, 5.907], [9.929, 2.208, 7.906], [8.405, 2.673, 6.133], [6.592, 1.044, 6.832], [7.13, 3.513, 0.157], [3.719, 4.992, 5.568], [2.814, 9.879, 8.33], [9.129, 9.59, 9.272], [8.716, 6.695, 3.288], [8.039, 0.629, 4.898], [4.303, 2.7, 5.507], [7.574, 5.124, 6.942], [9.88, 8.547, 1.71], [6.331, 1.787, 9.733], [10.393, 3.956, 6.322], [1.654, 6.644, 4.298], [7.529, 10.415, 10.804], [1.904, 5.179, 2.481], [4.662, 10.602, 10.19], [5.416, 10.175, 7.72], [2.806, 3.458, 7.119], [6.432, 5.58, 9.006], [1.589, 2.199, 8.986], [8.895, 5.462, 10.875], [7.351, 8.211, 9.91], [2.417, 6.836, 9.165], [1.45, 0.935, 0.423], [6.484, 6.076, 0.674], [5.883, 3.687, 7.679], [1.952, 0.895, 6.689], [10.295, 6.195, 5.78], [4.775, 2.016, 3.343], [0.448, 9.717, 0.33], [5.807, 1.109, 1.406], [3.632, 6.869, 7.081], [10.529, 5.217, 8.891], [10.624, 10.726, 2.292], [10.667, 0.435, 9.936], [4.796, 3.345, 10.536], [0.422, 5.567, 0.376], [4.563, 7.412, 10.09], [8.079, 9.459, 3.896], [10.963, 10.175, 7.947]], "Si": [[4.174, 10.605, 8.691], [7.695, 4.901, 0.741], [10.331, 4.839, 10.427], [1.923, 5.513, 0.917], [2.505, 1.974, 7.723]]}}, "run_times": ["melt and quench on the learned potential PET-MAD-S 1.6 (with VASP's single points, to correct its pressure), 6 runs (98 to 103 atoms): 4,756 to 6,891 s each on 4 vCPUs (AMD EPYC, Intel Xeon).", "r²SCAN+rVV10 relaxation in VASP, 6 runs (98 to 103 atoms): 210 to 580 s each on 16 vCPUs (AMD EPYC, Intel Xeon).", "r²SCAN response to a field in VASP, 4 runs (98 to 103 atoms): 893 to 1,257 s each on 16 vCPUs (AMD EPYC).", "r²SCAN response to a field in VASP (again, by damped steps, as the Born charges had missed their sum rule), 4 runs (98 to 103 atoms): 1,496 to 2,703 s each on 16 vCPUs (AMD EPYC).", "r²SCAN+rVV10 force constants in VASP, 4 runs (98 to 103 atoms): 477 to 602 s each on 16 vCPUs (AMD EPYC, Intel Xeon).", "r²SCAN+rVV10 elastic constants in VASP, 6 runs (98 to 103 atoms): 676 to 1,210 s each on 16 vCPUs (AMD EPYC, Intel Xeon).", "HSE06 levels in VASP, 4 runs (98 to 103 atoms): 87 to 182 s each on 16 vCPUs (AMD EPYC).", "r²SCAN optical spectrum in VASP, 4 runs (98 to 103 atoms): 305 to 606 s each on 16 vCPUs (AMD EPYC, Intel Xeon)."]}